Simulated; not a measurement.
{"formula": "BaIn2Te2S2", "space_group": "Cccm", "property": "spin–orbit splittings at the band edges", "method": {"name": "r²SCAN with spin–orbit coupling", "program": "dft", "known_error": "In our tests on 11 semiconductors with no atom heavier than tellurium, r²SCAN's split-off energies were typically 5% under the measured ones (in Carrier and Wei, arXiv:cond-mat/0403409), while its gaps are usually too narrow, and its spin splittings have had only one test against measurement (Sakano et al., arXiv:1205.3005)."}, "notes": ["The bands, and so the gap, were made self-consistent with spin–orbit coupling, with no atom moved.", "The crystal has an inversion, which with time reversal keeps every level twofold, so no band's spins are split.", "Coordinates of k are in the reciprocal axes of the conventional cell.", "The remaining notes are on the crystal's structure and ground state.", "The gap in r²SCAN+rVV10 is typically 20 to 30% too narrow, by our tests."], "caution": "Some of these results are doubtful; see the notes after them.", "structure": {"cell": {"a": 6.949, "b": 11.673, "c": 11.505}, "sites": [["Ba", "4a", 0, 0, 0.25], ["In", "8l", 0.015, 0.2716, 0], ["Te", "8k", 0.25, 0.25, 0.3182], ["S", "8l", 0.216, 0.0892, 0]], "relaxed_in": "r²SCAN+rVV10", "starting_structure": "a calculated one, made by putting other elements into a structure from the Materials Project or the Crystallography Open Database and relaxing it with the learned potential PET-OMat"}, "values": {"r²SCAN_gap_without_the_coupling_eV": 2.03, "r²SCAN_gap_with_the_coupling_eV": 1.95, "valence_top_at": "Γ", "conduction_bottom_at": "near k = (0.55, 0.01, 0)", "valence_spin_splitting_meV": 0, "valence_spin_splitting_coefficient_α_eV_Å": 0, "conduction_spin_splitting_meV": 0, "conduction_spin_splitting_coefficient_α_eV_Å": 0}, "ground_state": {"method": "r²SCAN+rVV10", "program": "dft", "energy_above_hull_meV_per_atom": 46, "magnetic_order": "none"}, "notes_on_the_results": {"notes": ["Without the coupling, the valence edge at Γ has three levels within 338 meV. With it, the second pair of levels there lies 250 meV lower than the first, and the third 470 meV lower. The closest fit to one threefold level has a split-off energy of 263 meV. That doesn't count as a value, since levels so far apart may be unrelated, and fit by chance.", "Without the coupling, the conduction edge isn't a threefold level that lies clear of the other bands, so it gets no split-off energy."]}, "run_times": {"this_property": ["r²SCAN single point, 2 runs (14 atoms): 11 s (24 k-points) and 19 s (96 k-points) on 4 vCPUs (AMD EPYC).", "r²SCAN single point with band energies, 2 runs (14 atoms, 24 k-points): 8 s (bands at 33 k-points) and 14 s (bands at 43 k-points) on 16 vCPUs (AMD EPYC).", "r²SCAN single point with band energies, 3 runs (14 atoms, 24 k-points): from 13 s (bands at 17 k-points) to 17 s (bands at 27 k-points) on 4 vCPUs (AMD EPYC), summing to 45 s.", "r²SCAN+SOC single point with band energies (14 atoms, 24 k-points, with a search for the band edges): 6.7 min on 16 vCPUs (AMD EPYC).", "Together these used 2.0 vCPU-hours."]}}